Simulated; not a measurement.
{"material": "amorphous SiO₂/largely crystalline HfO₂ with an oxide layer of 75% Al and 25% V", "family": "dipole layers between amorphous silica and largely crystalline hafnia", "design": {"dopant": "V", "codopant": "Al", "share": 75}, "added_cations_1e14_per_cm2": {"Al": 5.44, "V": 1.81}, "method": "Learned potentials made this structure. NEP89 quenched the two films, and PET-MAD relaxed them, and then, with every mass set to 25 u, melted the middle of the stack at 5000 K, held it at 3200 K for 4.5 ps, cooled it to 1400 K in 9 ps and then to 100 K, and relaxed it. r²SCAN at 500 eV (PAW, Γ point, dipole correction) then relaxed it for up to 12 steps, towards 0.12 eV/Å. Atoms tagged 0 stayed where the potentials put them, and those tagged 2 moved as one body. The undoped stacks' and crystalline oxides' values were calculated beforehand in the DFT code, with the same PAW files. A threshold shift is the vacuum step of a blank, which is the same stack with a layer of HfO₂, less this stack's.", "check_against_measurements": "This method missed its check: for six elements, differences between mean shifts were 0.32 V off, where 0.25 was allowed and predicting no change gives 0.44. That supports a large change's direction, and not its size. The other quantities are unchecked. Measured with Al alone, in other stacks: +40 mV for each 10¹⁴/cm² (Suarez-Segovia et al., IEEE Electron Device Letters), and +0.12 V for 0.56 nm of its oxide (Zheng et al., IEEE Transactions on Electron Devices, 2022). No measured shift was compared for V.", "limits": "There is no silicon channel, gate metal or fixed charge, and the layer was put at the interface by hand. The potentials have no explicit long-range electrostatics. PET-MAD's energies favour large dipoles more than r²SCAN's do, so it probably exaggerates differences between layers. The slab's free faces can set its gap. The melt's height is fixed by an assumed volume for each oxide, which the added thickness mostly repeats.", "note": "This is one small glass. Its step scatters from glass to glass by 0.6 to 1.2 V, depending on the layer, so only the mean of many is a prediction. A state's shares are as the DFT code divides it among the atoms, and another division would give other shares.", "zero_of_the_shifts": "The blank only adds HfO₂ to HfO₂, which should shift nothing, yet its vacuum step lies 0.26 ± 0.05 V from that of the stack with no layer, for an unknown cause. So the zero of these shifts is unsure by about that much, and those from the blank were mostly more negative than the measured ones.", "threshold_shift_of_all_cells_V": {"mean": 0.284, "standard_error": 0.077, "cells": 127, "mean_from_the_stack_with_no_layer": 0.555}, "r2SCAN": {"vacuum_step_hafnia_less_silica_eV": -2.667, "slab_gap_eV": 2.212, "highest_filled_state_shares": {"O": 0.96, "Si": 0.02, "Hf": 0.01, "Al": 0.01, "V": 0.0}, "lowest_empty_state_shares": {"O": 0.27, "Si": 0.01, "Hf": 0.01, "Al": 0.01, "V": 0.7}, "threshold_shift_V": 0.81, "largest_force_left_eV_per_angstrom": 0.377, "dopants": {"Al": {"effective_coordination_number": 4.02, "oxygen_bond_angstrom": 1.781, "share_of_its_oxygens_on_Si": 0.29, "share_of_its_oxygens_on_Hf": 0.48}, "V": {"effective_coordination_number": 4.18, "oxygen_bond_angstrom": 1.745, "share_of_its_oxygens_on_Si": 0.33, "share_of_its_oxygens_on_Hf": 0.33}}, "Si_O_Si_bridges": 42, "oxygens_on_one_Si": 12, "O_O_bonds": 0}, "structure_from_the_learned_potentials": {"cell_angstrom": [10.5, 10.5, 29.0], "elements": "O O Si O Si O O O O O Si Si O O O O O O O Si O O Si O O O O O Si O O O O Si O Si O Si O O Si O O O Si O O O Si O Si Si Si Si Si O O O O O O O O O Si Si Si Si O Si O Si Hf O O O Hf Hf O O O O O O Hf Hf O O O O O O O O O O O O O O O Hf Hf O O Hf Hf O O Hf Hf O O O Hf O O Hf Hf Hf O Hf O O O O O Hf O O Hf Hf O Hf O O O O Hf Hf O O Hf Hf O Al O O O Al O V O O O O O O Al O O Al O Al Al V", "tags": "0001001101111000001110110011010100000101011001001011111111001111100000001122122121212221211112212222221121111222212211221121211222112111121211121111111111111111111111", "positions_angstrom": [[3.497, 2.172, 6.326], [4.709, 10.22, 8.653], [0.591, 2.062, 8.688], [7.411, 2.57, 9.283], [2.102, 1.363, 6.336], [1.678, 7.81, 5.228], [0.868, 2.129, 10.269], [4.011, 3.188, 12.184], [9.574, 1.588, 8.344], [8.662, 0.502, 10.574], [7.118, 4.05, 9.808], [8.813, 7.12, 12.069], [6.022, 4.272, 10.975], [1.025, 2.388, 5.671], [9.637, 4.157, 6.419], [4.038, 8.484, 5.88], [7.383, 0.137, 8.295], [5.687, 0.768, 6.486], [5.059, 7.775, 10.543], [4.569, 4.64, 11.638], [9.555, 6.702, 10.664], [10.448, 8.305, 8.961], [4.546, 1.028, 9.609], [8.565, 4.382, 10.59], [1.365, 6.654, 7.609], [8.922, 6.267, 8.04], [7.692, 8.139, 9.632], [2.368, 7.678, 9.864], [2.509, 8.99, 5.986], [9.578, 0.694, 13.21], [2.26, 10.498, 5.461], [3.126, 0.883, 10.315], [4.19, 7.248, 8.257], [8.236, 1.189, 9.163], [9.948, 6.637, 5.694], [6.011, 10.142, 7.628], [7.526, 5.428, 6.0], [3.85, 6.984, 9.81], [5.747, 3.474, 6.401], [4.465, 0.583, 12.902], [4.978, 2.168, 6.941], [7.196, 7.03, 11.888], [9.056, 5.77, 12.96], [4.911, 2.234, 8.584], [9.001, 5.64, 6.548], [6.472, 9.478, 11.792], [5.216, 6.1, 6.361], [1.629, 1.094, 7.885], [9.274, 4.418, 12.052], [0.963, 3.523, 8.048], [3.543, 1.925, 13.143], [9.126, 7.361, 9.246], [6.141, 4.273, 16.475], [1.722, 1.025, 11.125], [6.581, 8.131, 10.89], [3.8, 5.464, 10.409], [4.484, 5.603, 12.912], [0.857, 10.197, 11.218], [6.573, 4.87, 8.454], [2.074, 9.091, 7.539], [2.048, 1.59, 12.608], [5.7, 1.162, 10.739], [8.543, 3.18, 12.837], [8.366, 10.464, 16.188], [5.879, 0.42, 12.157], [6.244, 4.941, 6.847], [4.938, 7.596, 6.889], [1.471, 7.997, 8.534], [6.199, 8.6, 7.161], [1.042, 6.544, 6.01], [1.518, 5.007, 5.726], [0.704, 3.779, 6.446], [9.933, 9.442, 19.66], [1.134, 5.175, 20.08], [6.385, 6.574, 21.956], [9.885, 4.051, 21.766], [6.236, 3.879, 19.753], [8.135, 5.459, 22.248], [8.131, 9.338, 23.702], [4.462, 2.722, 19.962], [6.385, 4.05, 21.765], [6.253, 2.632, 16.443], [2.884, 6.573, 21.958], [5.725, 4.774, 18.014], [4.634, 5.46, 22.248], [1.133, 0.211, 22.234], [8.138, 6.899, 23.768], [8.085, 4.807, 20.011], [9.884, 1.33, 21.948], [3.55, 2.135, 14.728], [4.794, 8.079, 19.885], [9.254, 2.816, 17.9], [6.208, 10.474, 17.922], [4.632, 9.339, 23.706], [4.635, 6.898, 23.772], [9.948, 5.584, 18.16], [6.382, 9.302, 21.753], [4.633, 4.085, 23.718], [9.885, 6.576, 21.946], [4.632, 1.643, 23.763], [9.885, 9.305, 21.751], [6.385, 8.048, 23.339], [9.949, 9.268, 16.152], [4.659, 0.034, 20.07], [2.884, 9.3, 21.752], [4.587, 6.606, 18.526], [9.945, 4.069, 19.514], [1.017, 8.076, 19.703], [4.951, 4.815, 15.584], [1.133, 5.459, 22.247], [9.885, 8.047, 23.334], [1.135, 4.085, 23.719], [1.134, 1.642, 23.765], [4.579, 5.305, 20.138], [2.884, 8.048, 23.339], [2.884, 1.326, 21.947], [8.782, 2.281, 15.397], [6.56, 9.121, 19.4], [9.884, 2.792, 23.346], [6.384, 2.792, 23.345], [1.137, 2.716, 19.259], [7.689, 1.479, 17.219], [8.133, 4.085, 23.721], [2.844, 5.35, 18.122], [2.883, 4.049, 21.763], [8.571, 8.136, 18.935], [6.365, 7.431, 18.004], [4.633, 0.21, 22.233], [1.13, 6.898, 23.769], [6.384, 1.326, 21.95], [4.718, 1.344, 18.492], [2.843, 3.868, 19.505], [8.134, 1.643, 23.767], [2.934, 9.278, 19.622], [1.191, 0.108, 20.108], [1.008, 6.585, 13.965], [8.145, 10.39, 20.098], [1.133, 9.338, 23.705], [1.291, 6.652, 18.345], [8.134, 0.213, 22.233], [0.798, 7.588, 16.686], [6.752, 2.184, 18.971], [8.192, 6.604, 17.431], [2.884, 2.792, 23.343], [2.392, 4.468, 14.815], [9.699, 10.124, 11.698], [0.867, 9.32, 14.837], [10.343, 4.486, 15.35], [3.504, 2.833, 17.615], [3.898, 5.685, 14.529], [3.307, 7.18, 15.142], [0.832, 4.944, 14.052], [0.005, 10.387, 17.883], [8.737, 7.703, 16.016], [2.894, 0.321, 18.211], [3.034, 7.865, 18.164], [0.381, 4.21, 12.466], [7.566, 5.02, 16.347], [2.743, 2.955, 15.994], [9.274, 8.595, 12.442], [1.154, 2.26, 16.589], [10.091, 3.04, 16.328], [6.901, 1.106, 13.267], [1.719, 7.824, 15.132], [1.282, 1.159, 18.28], [8.432, 1.741, 13.738]]}, "structure_after_r2SCAN": {"cell_angstrom": [10.5, 10.5, 29.0], "elements": "O O Si O Si O O O O O Si Si O O O O O O O Si O O Si O O O O O Si O O O O Si O Si O Si O O Si O O O Si O O O Si O Si Si Si Si Si O O O O O O O O O Si Si Si Si O Si O Si Hf O O O Hf Hf O O O O O O Hf Hf O O O O O O O O O O O O O O O Hf Hf O O Hf Hf O O Hf Hf O O O Hf O O Hf Hf Hf O Hf O O O O O Hf O O Hf Hf O Hf O O O O Hf Hf O O Hf Hf O Al O O O Al O V O O O O O O Al O O Al O Al Al V", "tags": "0001001101111000001110110011010100000101011001001011111111001111100000001122122121212221211112212222221121111222212211221121211222112111121211121111111111111111111111", "positions_angstrom": [[3.497, 2.172, 6.326], [4.709, 10.22, 8.653], [0.591, 2.062, 8.688], [7.419, 2.567, 9.297], [2.102, 1.363, 6.336], [1.678, 7.81, 5.228], [0.853, 2.138, 10.27], [3.955, 3.234, 12.023], [9.574, 1.588, 8.344], [8.662, 0.487, 10.572], [7.111, 4.052, 9.786], [8.838, 7.119, 12.05], [6.01, 4.284, 10.936], [1.025, 2.388, 5.671], [9.637, 4.157, 6.419], [4.038, 8.484, 5.88], [7.383, 0.137, 8.295], [5.687, 0.768, 6.486], [5.063, 7.652, 10.544], [4.503, 4.652, 11.429], [9.574, 6.713, 10.654], [10.448, 8.305, 8.961], [4.534, 1.027, 9.589], [8.536, 4.425, 10.575], [1.365, 6.654, 7.609], [8.922, 6.267, 8.04], [7.68, 8.109, 9.652], [2.362, 7.668, 9.87], [2.509, 8.99, 5.986], [9.628, 0.57, 13.282], [2.26, 10.498, 5.461], [3.123, 0.895, 10.308], [4.19, 7.248, 8.257], [8.236, 1.189, 9.163], [9.948, 6.637, 5.694], [6.011, 10.142, 7.628], [7.526, 5.428, 6.0], [3.825, 6.943, 9.77], [5.747, 3.474, 6.401], [4.476, 0.671, 12.866], [4.978, 2.168, 6.941], [7.224, 7.019, 11.922], [9.138, 5.754, 12.937], [4.911, 2.234, 8.584], [9.001, 5.64, 6.548], [6.385, 9.43, 11.796], [5.216, 6.1, 6.361], [1.629, 1.094, 7.885], [9.291, 4.366, 12.0], [0.963, 3.523, 8.048], [3.538, 2.007, 13.028], [9.127, 7.362, 9.234], [6.218, 4.792, 15.999], [1.715, 1.031, 11.101], [6.56, 8.08, 10.9], [3.757, 5.356, 10.136], [4.328, 5.787, 12.533], [0.865, 10.192, 11.172], [6.573, 4.87, 8.454], [2.074, 9.091, 7.539], [2.035, 1.613, 12.576], [5.713, 1.14, 10.69], [8.737, 3.034, 12.738], [8.31, 11.117, 15.405], [5.869, 0.412, 12.105], [6.244, 4.941, 6.847], [4.938, 7.596, 6.889], [1.471, 7.997, 8.534], [6.199, 8.6, 7.161], [1.042, 6.544, 6.01], [1.518, 5.007, 5.726], [0.704, 3.779, 6.446], [9.905, 10.042, 19.071], [1.165, 5.856, 19.538], [6.387, 7.244, 21.385], [9.887, 4.721, 21.196], [6.252, 4.537, 19.208], [8.137, 6.128, 21.678], [8.133, 10.008, 23.131], [4.496, 3.362, 19.432], [6.387, 4.719, 21.194], [6.292, 3.143, 16.124], [2.887, 7.243, 21.387], [5.713, 5.389, 17.472], [4.636, 6.129, 21.677], [1.135, 0.881, 21.663], [8.14, 7.569, 23.198], [8.08, 5.505, 19.481], [9.886, 2.0, 21.377], [3.59, 2.364, 14.582], [4.769, 8.708, 19.306], [9.287, 3.414, 17.596], [6.276, 11.068, 17.39], [4.634, 10.009, 23.135], [4.637, 7.568, 23.2], [9.935, 6.26, 17.675], [6.384, 9.972, 21.182], [4.635, 4.755, 23.146], [9.887, 7.246, 21.376], [4.634, 2.313, 23.192], [9.887, 9.975, 21.18], [6.387, 8.718, 22.768], [10.04, 9.885, 15.369], [4.691, 0.664, 19.5], [2.887, 9.969, 21.181], [4.572, 7.241, 17.914], [9.958, 4.753, 19.034], [1.02, 8.735, 19.138], [5.056, 5.181, 15.031], [1.135, 6.129, 21.676], [9.887, 8.716, 22.762], [1.137, 4.755, 23.148], [1.136, 2.312, 23.194], [4.59, 5.969, 19.569], [2.887, 8.718, 22.768], [2.886, 1.996, 21.376], [8.761, 2.873, 15.202], [6.551, 9.721, 18.866], [9.886, 3.462, 22.775], [6.386, 3.462, 22.774], [1.163, 3.375, 18.769], [7.78, 2.038, 16.885], [8.135, 4.755, 23.15], [2.837, 5.993, 17.564], [2.885, 4.719, 21.192], [8.509, 8.712, 18.478], [6.356, 8.057, 17.424], [4.635, 0.88, 21.662], [1.132, 7.568, 23.198], [6.386, 1.996, 21.379], [4.76, 2.005, 17.942], [2.864, 4.51, 18.961], [8.136, 2.313, 23.196], [2.95, 9.915, 19.042], [1.124, 0.776, 19.5], [1.121, 6.963, 13.484], [8.159, 11.056, 19.5], [1.135, 10.008, 23.134], [1.29, 7.286, 17.8], [8.136, 0.882, 21.662], [0.748, 8.17, 16.125], [6.787, 2.798, 18.548], [8.207, 7.243, 16.896], [2.886, 3.462, 22.772], [2.399, 4.824, 14.446], [9.716, 10.113, 11.656], [1.152, 9.786, 14.293], [10.456, 5.092, 15.144], [3.491, 3.48, 17.165], [3.856, 6.008, 14.147], [3.371, 7.513, 14.829], [0.812, 5.349, 13.707], [-0.107, 10.977, 17.237], [8.747, 8.39, 15.504], [2.893, 0.973, 17.697], [3.019, 8.521, 17.589], [0.446, 4.348, 12.273], [7.625, 5.582, 15.906], [2.7, 3.401, 15.589], [9.298, 8.594, 12.444], [1.115, 2.759, 16.181], [10.088, 3.625, 16.001], [6.942, 1.152, 13.109], [1.829, 8.239, 14.654], [1.238, 1.76, 17.823], [8.439, 1.636, 13.798]]}, "run_times": ["melt and quench of 2 cells with the learned potential PET-MAD, 64 runs (166 atoms): 2,394 to 5,449 s each on 4 vCPUs (AMD EPYC, Intel Xeon).", "r²SCAN relaxation, 128 runs (166 atoms): 111 to 646 s each on 16 vCPUs (AMD EPYC, Intel Xeon).", "HSE06 single point, 4 runs (166 atoms): 408 to 1,117 s each on 16 vCPUs (AMD EPYC, Intel Xeon)."]}